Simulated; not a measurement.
{"formula": "BaCuNiF7", "space_group": "C2", "property": "surface energy and band edges", "of": {"face": "(2 0 1)", "termination": "half a plane of BaNi2F7, with BaCu2F7 at 1.34 Å beneath it as cut"}, "method": {"name": "r²SCAN+U (U = 2.4 eV on Ni) on a slab", "program": "dft"}, "notes": ["The cut leaves half of one plane on each side, and a face that ends in a whole plane can have very different values.", "The cut breaks 16.6 Ba–F (2.62 to 3.02 Å), 4.4 Ni–F (1.99 Å) and 1.1 Cu–F (1.94 Å) bonds per nm², for the two new faces together.", "With a U, the d or f electrons at a face may have several states, and no other was sought.", "The slab is bare and stoichiometric. A learned potential (PET-OMat) chose its cut and starting positions, from which r²SCAN+U relaxed it, with its middle held.", "The remaining notes are on the crystal's structure and ground state.", "r²SCAN+U can choose the wrong magnetic order, or give one to a crystal that really has none."], "caution": "Some of these results are doubtful; see the notes after them.", "structure": {"cell": {"a": 10.702, "b": 9.785, "c": 5.472, "beta": 117.38}, "sites": [["Ba", "2a", 0, 0, 0], ["Ba", "2b", 0, 0.3637, 0.5], ["Cu", "4c", 0.1863, 0.5707, 0.1291], ["Ni", "4c", 0.1894, 0.7933, 0.6322], ["F", "2a", 0, 0.4929, 0], ["F", "2b", 0, 0.8766, 0.5], ["F", "4c", 0.1243, 0.2244, 0.2594], ["F", "4c", 0.1261, 0.6337, 0.7671], ["F", "4c", 0.1312, 0.7286, 0.2496], ["F", "4c", 0.1352, 0.1375, 0.7649], ["F", "4c", 0.2443, 0.4722, 0.469], ["F", "4c", 0.2429, 0.4056, 0.0137]], "relaxed_in": "r²SCAN+U (U = 2.4 eV on Ni)", "starting_structure": "a guess, made by putting other elements into another crystal's structure, and relaxing or resizing it with learned potentials", "slab": {"atoms": 240, "thickness_A": 16.9, "surface_cell": {"a": 9.79, "b": 18.49, "gamma": 90.0}}}, "values": {"surface_energy_J_per_m2": null, "ionisation_energy_eV": null, "electron_affinity_eV": null}, "ground_state": {"method": "r²SCAN+U", "program": "dft", "energy_above_hull_meV_per_atom": 0, "magnetic_order": "antiferromagnetic"}, "notes_on_the_results": {"notes": ["Those differ slightly, which adds to the error of any difference between the runs, and can by itself fail a check.", "The slab, or the cell that it's set against, may not have kept the crystal's state of spins and orbitals, since the slab has under a quarter of that cell's gap. So its figures are unreliable, and none is given as a value.", "The remaining notes are on the crystal's structure and ground state.", "The crystal has moments on Cu, which has no U, and in our tests on such compounds the gap in r²SCAN+U was typically a third of HSE06's."], "on_the_method": {"known_error": "None applies, since it gives no value."}}, "run_times": {"this_property": ["The learned potential PET-OMat, first guess at the structure, which DFT may not use (40 atoms): 11 s on 4 vCPUs (AMD EPYC).", "The learned potential PET-OMat, screening and relaxations of candidate slabs, 5 runs: from 13 s (at most 96 atoms) to 9.0 min (at most 200 atoms, 10 faces) on 16 vCPUs (AMD EPYC), summing to 17 min.", "r²SCAN+U single point, 17 runs (spin-polarised): from 61 s (40 atoms, 72 k-points) to 24 min (240 atoms, 6 k-points, cell with vacuum) on 16 vCPUs (AMD EPYC), summing to 2.3 h.", "r²SCAN+U single point, 7 runs (spin-polarised, cell with vacuum): from 12 min (160 atoms, 18 k-points) to 41 min (240 atoms, 18 k-points) on 32 vCPUs, summing to 2.8 h.", "r²SCAN+U relaxation in a fixed cell, 2 runs (6 k-points, spin-polarised, cell with vacuum): 1.7 h (120 atoms, 9 steps) and 4.4 h (160 atoms, 12 steps) on 32 vCPUs.", "r²SCAN+U relaxation in a fixed cell, 5 runs (spin-polarised, cell with vacuum): from 9.6 min (120 atoms, 21 k-points, 5 steps) to 22 min (200 atoms, 12 k-points, 6 steps) on 32 vCPUs (AMD EPYC), summing to 73 min.", "r²SCAN+U relaxation in a fixed cell, 2 runs (80 atoms, spin-polarised, cell with vacuum): 2.8 min (10 k-points, 6 steps) and 4.9 min (21 k-points, 5 steps) on 16 vCPUs (AMD EPYC).", "r²SCAN+U single point with band energies, 2 runs (spin-polarised, cell with vacuum): 35 min (200 atoms, 24 k-points, bands at 14 k-points) and 37 min (240 atoms, 18 k-points, bands at 9 k-points) on 32 vCPUs (AMD EPYC).", "r²SCAN+U single point with band energies, 3 runs (spin-polarised): from 22 s (40 atoms, 16 k-points, bands at 1 k-point) to 20 min (120 atoms, 40 k-points, bands at 22 k-points, cell with vacuum) on 16 vCPUs (AMD EPYC), summing to 21 min.", "HSE06 single point with band energies (40 atoms, 16 k-points, bands at 1 k-point, spin-polarised): 90 s on 32 vCPUs (AMD EPYC).", "HSE06 single point (120 atoms, 4 k-points, spin-polarised, cell with vacuum): 25 min on 16 vCPUs (AMD EPYC).", "HSE06 single point (80 atoms, 8 k-points, spin-polarised, cell with vacuum): 15 min on 32 vCPUs (AMD EPYC).", "r²SCAN+U relaxation in a fixed cell, with its SCF unconverged, 2 runs (160 atoms, 6 k-points, spin-polarised, cell with vacuum): 87 min to 2.7 h each on 32 vCPUs (Intel Xeon).", "r²SCAN+U relaxation in a fixed cell, out of memory (160 atoms, 6 k-points, spin-polarised, cell with vacuum): 23 s on 32 vCPUs (AMD EPYC).", "Together these used 561 vCPU-hours.", "These runs were for 6 cuts of its faces together."]}}